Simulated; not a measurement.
{"formula": "Ge2SiO6", "space_group": "C2/c", "property": "pair of antisites", "of": {"defect": "Ge and Si on each other's sites", "charge": 0}, "method": {"name": "r²SCAN supercell, relaxed in a fixed cell", "program": "dft", "known_error": "It wasn't checked against measurement; in our tests larger cells changed it by up to 0.52 eV, and may change it by more where the two atoms aren't neighbours or leave their sites."}, "notes": ["Two nearby atoms of unlike elements, from among Ge and Si, were exchanged in a supercell of 72 atoms that repeats every 10.6 Å, and all atoms were relaxed in the fixed cell.", "Only the neutral defect was calculated, though in a crystal with a gap a charged one may cost less.", "The remaining notes are on the crystal's structure and ground state.", "The crystal's structure is within 0.1 Å of space group Ibam.", "The gap in r²SCAN is typically 20 to 30% too narrow, by our tests."], "caution": "Some of these results are doubtful; see the notes after them.", "structure": {"cell": {"a": 10.689, "b": 11.198, "c": 5.162, "beta": 118.77}, "sites": [["Ge", "8f", 0.2495, 0.0839, 0.378], ["Si", "4e", 0, 0.2509, 0.25], ["O", "8f", 0.0983, 0.3329, 0.537], ["O", "8f", 0.0989, 0.169, 0.1604], ["O", "8f", 0.2485, 0.0496, 0.7076]], "relaxed_in": "r²SCAN", "starting_structure": "a calculated one from the Alexandria database"}, "values": {"energy_to_exchange_two_nearby_atoms_eV": -0.08}, "ground_state": {"method": "r²SCAN", "program": "dft", "energy_above_hull_meV_per_atom": 76, "magnetic_order": "none"}, "notes_on_the_results": {"notes": ["The pair is Ge–Si (3.05 Å), whose exchange takes −0.08 eV. Since that is below zero, the crystal is lower with some atoms exchanged than in this order.", "The mean distance to the atoms that were nearest to each site goes from 1.74 to 1.62 Å with Si on Ge's site (4 O) and from 1.63 to 1.74 Å with Ge on Si's site (4 O).", "The crystal's gap in r²SCAN is 4.66 eV, and the swap leaves no level deep in it, and no free electrons or holes.", "A learned potential (PET-OMat) finds the crystal itself ready to distort, which may be its own error, so DFT started from the undistorted crystal. Other minima weren't looked for, and one may be lower."]}, "run_times": {"this_property": ["The learned potential PET-OMat, relaxations of a supercell with an antisite pair (72 atoms, 1 defect position): 51 s on 16 vCPUs (Intel Xeon).", "r²SCAN relaxation in a fixed cell, 2 runs (72 atoms, 6 k-points): 23 s (6 steps) and 24 s (5 steps) on 16 vCPUs (AMD EPYC).", "r²SCAN single point, 4 runs (72 atoms): from 21 s (6 k-points, spin-polarised) to 34 s (18 k-points) on 16 vCPUs (AMD EPYC), summing to 1.7 min.", "r²SCAN single point, 2 runs (18 atoms): 8 s (24 k-points) and 11 s (72 k-points) on 4 vCPUs (AMD EPYC).", "Together these used 55 vCPU-minutes.", "Its runs, timed or not, include those on the perfect crystal."]}}